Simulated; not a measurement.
{"formula": "Li4CaB10O16(OH)4", "space_group": "Pnc2", "property": "point defect", "of": {"defect": "Cr on Li's site", "site_is_one_of": [["Li", "4c", 0.1767, 0.057, 0], ["Li", "4c", 0.3246, 0.5464, 0.1907]]}, "method": {"name": "r²SCAN supercell at one k-point, searched from several starting structures in PBEsol, corrected for its size, and set against HSE06's band edges", "program": "VASP 6.6.1, with our DFT code for the band edges and the permittivity, and pydefect 0.10.1 for the correction", "known_error": "Twenty-nine levels of Ti to Cu, nearly all in tetrahedral semiconductors, were 0.2 eV from measured ones on average, but both in gaps of over 3.5 eV were 0.8 too high; formation energies were 0.5 eV off for Schottky and Frenkel pairs, nearly all in halides, and a like calculation of neutral oxygen vacancies was 0.8 eV off."}, "notes": ["Charges from +3 to −1 were calculated, in a supercell of 156 atoms whose images lie 12.1 Å apart. There, at one mean-value k-point, away from Γ, VASP relaxed 30 defect structures with PBEsol, and then, with r²SCAN, the best at each charge that the defect held. A relaxation stops, often at its first step in the second functional, once it is predicted to gain under 4 meV more in the first or 8 meV in the second, and that gain is counted. One that runs out of steps may have up to 50 meV left. The size correction (after Kumagai and Oba) uses a static permittivity of 6.5 to 8.6 by axis.", "Only the nearest neighbours are listed, so longer bonds may be left out.", "The remaining notes are on the crystal's structure and ground state.", "The gap in r²SCAN is typically 20 to 30% too narrow, by our tests."], "caution": "Some of these results are doubtful; see the notes after them.", "structure": {"cell": {"a": 8.284, "b": 8.793, "c": 9.335}, "sites": [["Li", "4c", 0.1767, 0.057, 0], ["Li", "4c", 0.3246, 0.5464, 0.1907], ["Ca", "2a", 0, 0, 0.372], ["H", "4c", 0.3194, 0.1211, 0.3649], ["H", "4c", 0.3147, 0.6475, 0.7686], ["B", "2a", 0, 0, 0.7206], ["B", "2b", 0.5, 0, 0.9676], ["B", "4c", 0.0714, 0.7484, 0.608], ["B", "4c", 0.1821, 0.225, 0.752], ["B", "4c", 0.3165, 0.7231, 0.4516], ["B", "4c", 0.4304, 0.2399, 0.0945], ["O", "4c", 0.0665, 0.1811, 0.1611], ["O", "4c", 0.0976, 0.5976, 0.1191], ["O", "4c", 0.1016, 0.0932, 0.8077], ["O", "4c", 0.1779, 0.6606, 0.5354], ["O", "4c", 0.2193, 0.1753, 0.3747], ["O", "4c", 0.2441, 0.6685, 0.8481], ["O", "4c", 0.3257, 0.1752, 0.6744], ["O", "4c", 0.3944, 0.0925, 0.0641], ["O", "4c", 0.399, 0.5996, 0.3815], ["O", "4c", 0.4277, 0.6935, 0.051]], "relaxed_in": "r²SCAN", "starting_structure": "a calculated one from the Materials Project"}, "values": {"stable_charges": null, "transition_levels": null, "formation_energy_with_fermi_level_at_valence_band_top_eV": null, "formation_energy_with_fermi_level_in_mid_gap_eV": null}, "ground_state": {"method": "r²SCAN", "program": "our DFT code", "energy_above_hull_meV_per_atom": 2, "magnetic_order": "none"}, "notes_on_the_results": {"notes": ["The band edges are HSE06's, by our DFT code, 6.9 eV apart. Aligned by the mean electrostatic potential, HSE06's valence-band top lies 0.86 eV below r²SCAN's, and its conduction-band bottom 0.39 eV above r²SCAN's, whose gap is 5.60 eV with the supercell's settings. Unless it is said below, a deep level stays put while those edges move, so its depth changes by that edge's shift.", "The defect's levels aren't settled, since at a charge of +3 a run didn't finish or didn't settle.", "The study goes on without counting those runs of the defect, so none of the numbers below is settled. That leaves no calculated state at a charge of +3, though one there may be stable. It may lie far lower, so any formation energy below may be far too high, and any charge beyond those that were calculated is a guess. As the Fermi level rises through the gap, the defect's charge goes from +2 to +1, then 0, then −1. (+2/+1) lies 2.97 eV above the valence-band top and 3.88 eV below the conduction-band bottom. (+1/0) lies 5.05 eV above the valence-band top and 1.81 eV below the conduction-band bottom. (0/−1) lies 5.45 eV above the valence-band top and 1.40 eV below the conduction-band bottom.", "At a charge of +2, with three unpaired electrons and 97% of the atoms' spin on one Cr, it has 6 O at 1.93 to 2.10 Å, where Li had 4 O at 1.93 to 2.07 Å, and lies 0.4 Å off the site. At a charge of +1, with four unpaired electrons and 97% of the atoms' spin on one Cr, it has 5 O at 2.00 to 2.16 Å, where Li had 4 O at 1.93 to 2.07 Å, and lies 0.3 Å off the site. At a charge of 0, with five unpaired electrons and 94% of the atoms' spin on one Cr, it has 4 O at 2.01 to 2.31 Å, where Li had 4 O at 1.93 to 2.07 Å, and lies 0.4 Å off the site. At a charge of −1, with four unpaired electrons and 93% of the atoms' spin on one Cr, it has 4 O at 2.00 to 2.35 Å and 1 B at 2.15 Å, where Li had 4 O at 1.93 to 2.07 Å, and lies 0.6 Å off the site.", "Formation energy, not settled: 3.11 eV with the Fermi level in mid-gap (−3.29 eV at the valence-band top and 3.33 eV at the conduction-band bottom), under the conditions of growth that favour the defect most, with chemical potentials, counted from the elements at 0 K, of −3.33 eV for Cr and −2.87 eV for Li, in equilibrium with H₂ gas at 1000 K and 1 bar, solid CaB₃O₅(OH) from the Materials Project, solid Ca₂B₈O₁₃(OH)₂ from the Materials Project, solid CaB₃O₄(OH)₃ from the Materials Project, solid Li₃B₅O₈(OH)₂ from the Materials Project and solid CrO(OH) from the Materials Project. Where the energy is below zero, the defect would form until it had moved the Fermi level. These energies put the crystal 2 meV per atom above its competing phases of other formulas, which is within the functional's error, so it is taken as level with them, which narrows the chemical potentials' range or fixes them.", "At a charge of +2 the defect can capture an electron from the conduction-band bottom, which frees 3.88 eV. Its luminescence isn't settled, since its levels aren't, so these numbers are only for information. The atoms then move, by 3.5 amu^½ Å in mass-weighted distance, and give 1.70 eV to phonons, so the emission peaks at 2.18 eV. Of that relaxation, 0.50 eV is the correction for the cell's size, mostly for the ions' polarisation beyond it. The motion and its forces are only those within the cell. By the forces that set off that motion, the phonons' mean energy is 88 meV, and so the Huang–Rhys factor is 19. That makes the band 0.91 eV wide at half its height in the cold, and 0.94 eV at 300 K. The two states' parabolas cross 0.70 eV up, which is the classical barrier to capture without light. Any error in HSE06's gap passes into these energies.", "At a charge of +3, 0 and −1 at least one starting structure didn't settle, or rearranged the whole cell, and is left out. It didn't settle on every site, so a lower one may have been missed. Where Cr has a partly filled d or f shell, its levels are less sure, since r²SCAN misplaces such a shell."]}, "run_times": {"this_property": ["Our DFT code, r²SCAN single point (78 atoms, 3×3×3 k-mesh): 28 s on 16 vCPUs (Intel Xeon).", "Our DFT code, HSE06 single point (78 atoms, 8 k-points): 5.0 min on 16 vCPUs (Intel Xeon).", "Our DFT code, r²SCAN single point with band energies (78 atoms, 36 k-points, bands at 4 k-points): 17 s on 16 vCPUs (AMD EPYC).", "Our DFT code, r²SCAN DFPT Γ-point phonons, permittivity and Born charges with their ground state (78 atoms, 3×3×3 k-mesh, further k-points of its own for the field's response): 13 min on 16 vCPUs (Intel Xeon).", "pydefect, finite-size charge corrections, 21 runs: 2 to 4 s each on 4 vCPUs, summing to 52 s.", "Its runs, timed or not, include those on the perfect crystal, and any on an element, but not those behind its hull of competing phases."]}}